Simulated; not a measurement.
{"formula": "NaBaP3O9", "space_group": "P2_12_12_1", "property": "relaxed structure and ground state", "method": {"name": "PBE0", "program": "dft", "in_general": "The crystal is relaxed with density functional theory in a plane-wave PAW code, using PBE0, a hybrid functional with a quarter of exact exchange, with spin. DFT starts from a learned potential's guess (PET-MAD or PET-OMat) where that lies near the starting structure, and from the starting structure too where the guess goes far. A few collinear magnetic orders are tried wherever a moment survives, and the relaxation keeps the starting symmetry unless such an order lowers it. All this is at 0 K, for perfectly ordered crystals, without zero-point energy, spin–orbit coupling, a Hubbard U or long-range dispersion forces. Here r²SCAN relaxes each crystal first and searches its magnetic orders. PBE0 then relaxes it again on a coarser k-mesh, and its energy is corrected to the usual mesh by the change that r²SCAN shows between the two. In HSE06, where we tested it, that leaves an error of about 2 meV per atom in an insulator, and up to 20 in a metal. Where both functionals give a crystal no moments and a gap of over 0.15 eV, and r²SCAN shows that the coarser mesh displaces its structure, that is corrected in the same way."}, "values": {"volume_Å3_per_atom": 14.41, "density_g_per_cm3": 3.27, "formation_energy_eV_per_atom": -2.547, "band_gap_eV": 8.15, "least_direct_gap_eV": 8.15, "magnetic_order": "none"}, "structure": {"cell": {"a": 5.852, "b": 11.152, "c": 12.368}, "sites": [["Na", "4a", 0.0997, 0.0241, 0.3636], ["Ba", "4a", 0.0975, 0.3935, 0.4191], ["P", "4a", 0.087, 0.2969, 0.6854], ["P", "4a", 0.1048, 0.6498, 0.6458], ["P", "4a", 0.1114, 0.9101, 0.6292], ["O", "4a", 0.0054, 0.061, 0.9261], ["O", "4a", 0.0111, 0.992, 0.5472], ["O", "4a", 0.0796, 0.1792, 0.759], ["O", "4a", 0.0779, 0.3991, 0.7758], ["O", "4a", 0.1135, 0.7763, 0.5833], ["O", "4a", 0.1212, 0.8016, 0.8848], ["O", "4a", 0.1654, 0.0576, 0.1781], ["O", "4a", 0.1718, 0.3769, 0.1973], ["O", "4a", 0.1901, 0.6968, 0.1281]], "relaxed_in": "PBE0", "starting_structure": "a measured one from the Crystallography Open Database", "before_relaxation": {"space_group": "P2_12_12_1", "cell": {"a": 5.785, "b": 11.055, "c": 12.278}, "sites": [["Na", "4a", 0.1016, 0.0236, 0.3643], ["Ba", "4a", 0.0985, 0.392, 0.4193], ["P", "4a", 0.0905, 0.2992, 0.6863], ["P", "4a", 0.1043, 0.6526, 0.6424], ["P", "4a", 0.1152, 0.9134, 0.629], ["O", "4a", 0.0069, 0.0623, 0.9303], ["O", "4a", 0.0216, 0.9992, 0.5478], ["O", "4a", 0.0799, 0.1804, 0.7622], ["O", "4a", 0.085, 0.4043, 0.7769], ["O", "4a", 0.1114, 0.7794, 0.5791], ["O", "4a", 0.1168, 0.8027, 0.8846], ["O", "4a", 0.1548, 0.0595, 0.1807], ["O", "4a", 0.1622, 0.3703, 0.1937], ["O", "4a", 0.18, 0.6929, 0.1306]]}}, "measured": ["Measured at an unlisted temperature: a = 5.785 Å, b = 11.055 Å and c = 12.278 Å (Martin and Mitschler, Acta Crystallographica B 28, 2348, 1972; COD 2107409). The relaxed volume is 2.8% larger. In the measured cell, the relaxed fractional coordinates put every atom within 0.11 Å of its measured place."], "notes_on_the_results": {"notes": ["Relaxed NaBaP₃O₉: space group P2_12_12_1, 56 atoms in the primitive cell, 14.41 Å³ per atom, 3.27 g/cm³", "Neighbours: Na has 6 O at 2.36 to 2.61 Å [NaO₆ octahedron, uneven bonds, angles 71 to 115°; 1 more O at 3.21 Å]. Ba has 8 O at 2.68 to 3.04 Å [1 more O at 3.48 Å]. P1, P2 and P3 have 4 O at 1.48 to 1.63 Å. O1, O2, O7 and O8 have 1 P at 1.48 to 1.49 Å, 1 Na at 2.36 to 2.61 Å and 1 Ba at 2.68 to 2.78 Å. O3, O4 and O5 have 2 P at 1.60 to 1.63 Å (126 to 130° apart). O6 and O9 have 1 P at 1.49 to 1.50 Å, 1 Na at 2.55 to 2.57 Å and 2 Ba at 2.76 to 3.04 Å. The shortest Na–Ba distance is 3.96 Å.", "Formation energy: −2.547 eV per atom, from bcc Na (space group Im-3m), bcc Ba (space group Im-3m), black P (space group Cmce; measured enthalpies usually start from red P or else from white P, which lies higher) and O₂ molecules.", "Magnetism: no moments.", "r²SCAN had relaxed the crystal to 14.08 Å³ per atom.", "Band gap (PBE0): 8.15 eV, direct, at Γ. On this structure r²SCAN's gap is 6.26 eV, and direct."]}, "run_times": {"this_calculation": ["The learned potential PET-MAD, first guess at the structure, which DFT may not use (56 atoms): 19 s on 4 vCPUs (AMD EPYC).", "r²SCAN single point, 3 runs (56 atoms): from 25 s (12 k-points, spin-polarised) to 61 s (60 k-points) on 16 vCPUs, summing to 1.9 min.", "r²SCAN single point (56 atoms, 4 k-points): 19 s on 4 vCPUs (Intel Xeon).", "r²SCAN relaxation (56 atoms, 12 k-points, 7 steps): 28 s on 16 vCPUs (AMD EPYC).", "PBE0 relaxation (56 atoms, 4 k-points, 9 steps): 2.8 min on 16 vCPUs (Intel Xeon).", "r²SCAN single point with band energies, 2 runs (56 atoms, 12 k-points): 26 s (bands at 11 k-points) and 56 s (bands at 51 k-points) on 16 vCPUs (AMD EPYC).", "PBE0 single point with band energies (56 atoms, 8 k-points, bands at 1 k-point): 75 s on 32 vCPUs (Intel Xeon).", "Together these used 2.5 vCPU-hours."]}}